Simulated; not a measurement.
{"formula": "NaAg3S2", "space_group": "Fd-3m", "property": "elastic stiffness", "method": {"name": "r²SCAN, from the stresses under strains of about 1% with the atoms relaxed, at 0 K", "program": "dft", "known_error": "In our tests of r²SCAN on semiconductors and insulators without moments, the bulk modulus was typically 6% from the measured one (167 crystals), and the shear modulus 4%, mostly too high (57)."}, "notes": ["The constants are the independent ones, in Voigt's notation.", "The first three moduli are a polycrystal's, as Hill's means of Reuss's and Voigt's bounds, and they give the sound speeds and the Debye temperature. The hydrostatic bulk modulus is a single crystal's, in the limit of zero pressure. The minimum conductivity is Cahill's estimate of what vibrations alone would carry in the same solid fully disordered, at high temperature, and isn't the crystal's.", "An elastically stable crystal can still have unstable vibrations.", "The remaining notes are on the crystal's structure and ground state.", "r²SCAN puts Cu's and Ag's filled d levels too high, so such a compound's gap is typically 0.6 to 1.1 eV too narrow, and can close."], "caution": "The crystal's structure or ground state is in some doubt; see the notes after the results.", "structure": {"origin_choice": 2, "cell": {"a": 12.407}, "sites": [["Na", "16c", 0, 0, 0], ["Ag", "48f", 0.4534, 0.125, 0.125], ["S", "32e", 0.2359, 0.2359, 0.2359]], "relaxed_in": "r²SCAN", "starting_structure": "a measured one from the Crystallography Open Database"}, "values": {"bulk_modulus_GPa": 34.8, "shear_modulus_GPa": 12.4, "young_modulus_GPa": 33.3, "poisson_ratio": 0.34, "elastically_stable": true, "elastic_constants_GPa": {"C11": 49.9, "C12": 27.2, "C44": 13.2}, "density_g_per_cm3": 5.71, "hydrostatic_bulk_modulus_GPa": 34.8, "bulk_modulus_bounds_GPa": [34.8, 34.8], "shear_modulus_bounds_GPa": [12.4, 12.5], "universal_anisotropy_index": 0.03, "bulk_over_shear_modulus": 2.8, "young_moduli_along_x_y_z_GPa": [30.7, 30.7, 30.7], "linear_compressibilities_along_x_y_z_per_TPa": [9.59, 9.59, 9.59], "longitudinal_sound_speed_km_per_s": 3.0, "transverse_sound_speed_km_per_s": 1.47, "mean_sound_speed_km_per_s": 1.66, "debye_temperature_K": 182, "minimum_lattice_thermal_conductivity_W_per_m_K": 0.45}, "ground_state": {"method": "r²SCAN", "program": "dft", "energy_above_hull_meV_per_atom": 0, "magnetic_order": "none"}, "notes_on_the_results": {"notes": ["The remaining notes are on the crystal's structure and ground state.", "Learned potentials relaxed some other structures of this formula and put them higher, and DFT didn't calculate them, so one may still be lower."]}, "run_times": {"this_property": ["r²SCAN relaxation in a fixed cell for the elastic constants, 3 runs (24 atoms, 4×4×4 k-mesh): from 10 s (2 steps) to 32 s (5 steps) on 16 vCPUs (AMD EPYC), summing to 66 s."]}}